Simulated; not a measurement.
{"formula": "Pd8Pt2Ga", "space_group": "C2/m", "property": "optical response and colour of a metal", "method": {"name": "r²SCAN", "program": "dft", "known_error": "In our tests on 21 metals, its reflectance near 633 nm missed the measured one by 4 percentage points in the median, but by 19 to 28 in copper, TiN and AuAl₂, and in an earlier test by 38 in VN."}, "notes": ["The spectrum is that of independent particles, without local fields or spin–orbit coupling. The free electrons' damping isn't calculated, but taken as 0.1 eV. The transitions between bands are smeared by 0.1 eV, and their lifetimes, which would smooth peaks and dips, are left out.", "A reflectance is a flat surface's at normal incidence, and the colour is that of its mirror reflection in daylight. They and ε are means over polarisations. The film is free-standing and has that mean ε, and the sunlight is AM1.5G. The sphere is far smaller than the wavelength, and a value for a range is a mean over photon energy.", "The lowest plasmon is taken as the first energy at which ε₁ rises through zero with an ε₂ under 2, or under 5 if that zero is sharp."], "values": {"unscreened_plasma_energy_of_free_electrons_eV": 4.05, "least_unscreened_plasma_energy_over_polarisations_eV": 3.72, "polarisation_of_plasmon_and_onset": "in the direction in which the crystal conducts best", "lowest_plasmon_eV": null, "interband_onset_eV": null, "reflectance_percent": {"450 nm": 64, "550 nm": 69, "633 nm": 73, "650 nm": 73}, "permittivity_at_633_nm": {"ε1": -17, "ε2": 19}, "interband_ε2": {"0.5 eV": 156, "0.75 eV": 89, "1 eV": 57, "1.25 eV": 41, "1.5 eV": 30, "2 eV": 19, "3 eV": 10, "5 eV": 4.9}, "plasmonic_quality_−ε1/ε2_at_633_nm": 0.86, "colour_CIELAB": {"L*": 87, "a*": 1, "b*": 4, "C*": 4}, "sunlight_absorbed_by_an_opaque_piece_percent": 26, "daylight_through_a_10_nm_film_percent": 22, "width_of_hyperbolic_range_eV": 0.0, "absorption_of_a_small_sphere_in_water_um2_per_um3": {"400 to 700 nm": 15, "700 to 1350 nm": 2.7}, "mean_interband_ε2_from_800_to_2500_nm": 67}, "structure": {"cell": {"a": 14.055, "b": 3.919, "c": 6.141, "beta": 105.14}, "sites": [["Pd", "4i", 0.0893, 0, 0.4444], ["Pd", "4i", 0.1802, 0, 0.9077], ["Pd", "4i", 0.366, 0, 0.8251], ["Pd", "4i", 0.4557, 0, 0.2699], ["Pt", "4i", 0.2751, 0, 0.3679], ["Ga", "2a", 0, 0, 0]], "relaxed_in": "r²SCAN", "starting_structure": "a calculated one from the Alexandria database"}, "ground_state": {"method": "r²SCAN", "program": "dft", "energy_above_hull_meV_per_atom": 10, "magnetic_order": "none"}, "notes_on_the_results": {"notes": ["The free electrons' plasma energy is 4.05 eV (4.3 along b, 4.1 nearly perpendicular to the ab plane and 3.7 at 10° from a). The plasmon is given for light polarised in the direction in which the crystal conducts best. That polarisation's ε₁ first rises through zero at 7.44 eV, but with an ε₂ of 2.8 that is too damped to count as a plasmon. With such a loss a zero counts only if its width is under a fifth of its energy, and this one's width is 5.06 eV. That polarisation has no plasmon up to 24 eV.", "For light polarised in the direction in which the crystal conducts best, the ε₂ of the transitions between bands is already over 1 at 0.3 eV, the lowest energy that is looked at, so no onset is given.", "At 633 nm, depending on the polarisation, the reflectance runs from 72 to 74%, a contrast of 2 points.", "The absorption of a small sphere of it in water has no strong, clear peak between 0.5 and 5 eV, but rises to 98 μm² per μm³ by 5 eV. The sphere's plasmon needs ε₁ near −3.5 and a small ε₂.", "From 7.42 eV to 7.64 eV, ε₁ is negative for one polarisation and positive for another. But to count as hyperbolic it has to be larger in size than ε₂ in both, and no such range is 0.05 eV wide. Within that stretch it comes nearest at 7.51 eV, where ε is −0.11 + 2.9i at 8° from a and 0.11 + 2.8i nearly perpendicular to the ab plane."]}, "run_times": {"this_property": ["r²SCAN single point with independent-particle optics (11 atoms, 392 k-points, 196-point k-mesh for the optics, 199 bands, k·p interpolation between the k-points): 69 s on 16 vCPUs (AMD EPYC)."]}}